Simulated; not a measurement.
{"series": "Exchange of hydroxide, oxide or water for C₂H₅NO₂, to give W(VI) with n × glycinate, at a net charge of −2", "what_changes": "the number of ligands, n", "about": "These values are gathered from the members' own records, and the series may have further members that aren't given here. A pair of members is compared in the methods that have both. The methods disagree on it if two put it in opposite orders, each by more than any stated margin, and it's otherwise too close to tell if one is within that margin. Signs are counted likewise. A percentage is null where the mean size is within the margin. Agreement between methods doesn't show that they're right.", "quantities": [{"quantity": "log₁₀ K of exchange, with 12 outer waters", "methods_and_checks": ["Single points in def2-TZVPD and SMD water, with any CCSD(T) in a local approximation (DLPNO) and near its basis limit, on B3LYP-D4's structures and vibrations of the lowest forms that a learned potential proposed, at 25 °C. Any CCSD(T) has ωB97M-V's outer waters. All methods share their arrangements, which scatter by about 6 kJ/mol a solute, so small differences between members may be chance. We found too few measured constants of this sort to check it. As a rough guide, this is the check of our binding constants. Against 553 binding constants that were measured, or follow from measured constants, ωB97M-V's values with 12 outer waters were 2.5 powers of ten off on average (50% of their mean size), with a mean error of +1.8.", "The local approximation can err more for a metal's oxo ions than for other species. On seven such reactions it was within 0.04 eV of canonical CCSD(T) for four, and off by 1.0, 2.2 and 2.3 powers of ten for the rest, the last being for HMnO₄'s pKa with no outer waters, which it puts at −2.0 against the canonical −4.3 (about 50% off)."], "members": [{"member": "n = 1", "note": "[WO₄]²⁻ + C₂H₅NO₂ ⇌ [WO₃(C₂H₄NO₂)(OH)]²⁻.", "ωB97M-V": -0.2, "PBE0-D3(BJ)": -3.3, "r²SCAN-D4": -1.4, "CCSD(T)": -0.6}, {"member": "n = 2", "note": "[WO₃(C₂H₄NO₂)(OH)]²⁻ + C₂H₅NO₂ ⇌ [WO₃(C₂H₄NO₂)₂]²⁻ + H₂O.", "ωB97M-V": -0.1, "PBE0-D3(BJ)": -0.7, "r²SCAN-D4": -2.4, "CCSD(T)": 0.7}], "agreement": {"margin": 0.5, "all methods": {"on_each_member's_sign": {"agree": 0, "disagree": 1, "too_close_to_tell": 1}, "on_each_pair's_order": {"agree": 0, "disagree": 1}}, "PBE0-D3(BJ) against ωB97M-V": {"on_each_member's_sign": {"agree": 0, "disagree": 0, "too_close_to_tell": 2}, "on_each_pair's_order": {"agree": 0, "disagree": 0, "too_close_to_tell": 1}, "mean_difference": -1.85, "mean_absolute_difference_as_percent_of_the_mean_size": null, "mean_absolute_difference_in_changes_between_members_as_percent_of_their_mean_size": null}, "r²SCAN-D4 against ωB97M-V": {"on_each_member's_sign": {"agree": 0, "disagree": 0, "too_close_to_tell": 2}, "on_each_pair's_order": {"agree": 0, "disagree": 0, "too_close_to_tell": 1}, "mean_difference": -1.75, "mean_absolute_difference_as_percent_of_the_mean_size": null, "mean_absolute_difference_in_changes_between_members_as_percent_of_their_mean_size": null}, "CCSD(T) against ωB97M-V": {"on_each_member's_sign": {"agree": 0, "disagree": 0, "too_close_to_tell": 2}, "on_each_pair's_order": {"agree": 0, "disagree": 0, "too_close_to_tell": 1}, "mean_difference": 0.2, "mean_absolute_difference_as_percent_of_the_mean_size": null, "mean_absolute_difference_in_changes_between_members_as_percent_of_their_mean_size": null}}}, {"quantity": "log₁₀ K of exchange, with no outer waters", "methods_and_checks": ["Single points in def2-TZVPD and SMD water, with any CCSD(T) in a local approximation (DLPNO) and near its basis limit, on B3LYP-D4's structures and vibrations of the lowest forms that a learned potential proposed, at 25 °C. Each species' form was chosen by ωB97M-V, allowing for outer waters, and so needn't be its lowest without them, or in another method. We found too few measured constants of this sort to check it. As a rough guide, this is the check of our binding constants. Against 553 binding constants that were measured, or follow from measured constants, ωB97M-V's values with no outer waters were 9.3 powers of ten off on average (185% of their mean size), with a mean error of +9.3.", "The local approximation can err more for a metal's oxo ions than for other species. On seven such reactions it was within 0.04 eV of canonical CCSD(T) for four, and off by 1.0, 2.2 and 2.3 powers of ten for the rest, the last being for HMnO₄'s pKa with no outer waters, which it puts at −2.0 against the canonical −4.3 (about 50% off)."], "members": [{"member": "n = 1", "note": "[WO₄]²⁻ + C₂H₅NO₂ ⇌ [WO₃(C₂H₄NO₂)(OH)]²⁻.", "ωB97M-V": -0.5, "PBE0-D3(BJ)": -2.2, "r²SCAN-D4": -1.1, "LC-ωPBE-D3(BJ)": -0.8, "CCSD(T)": -0.9}, {"member": "n = 2", "note": "[WO₃(C₂H₄NO₂)(OH)]²⁻ + C₂H₅NO₂ ⇌ [WO₃(C₂H₄NO₂)₂]²⁻ + H₂O.", "ωB97M-V": 3.2, "PBE0-D3(BJ)": 3.5, "r²SCAN-D4": 2.3, "LC-ωPBE-D3(BJ)": 3.5, "CCSD(T)": 4.0}], "agreement": {"margin": 0.5, "all methods": {"on_each_member's_sign": {"agree": 1, "disagree": 0, "too_close_to_tell": 1}, "on_each_pair's_order": {"agree": 1, "disagree": 0}}, "PBE0-D3(BJ) against ωB97M-V": {"on_each_member's_sign": {"agree": 1, "disagree": 0, "too_close_to_tell": 1}, "on_each_pair's_order": {"agree": 1, "disagree": 0}, "mean_difference": -0.7, "mean_absolute_difference_as_percent_of_the_mean_size": 54.1, "mean_absolute_difference_in_changes_between_members_as_percent_of_their_mean_size": 54.1}, "r²SCAN-D4 against ωB97M-V": {"on_each_member's_sign": {"agree": 1, "disagree": 0, "too_close_to_tell": 1}, "on_each_pair's_order": {"agree": 1, "disagree": 0}, "mean_difference": -0.75, "mean_absolute_difference_as_percent_of_the_mean_size": 40.5, "mean_absolute_difference_in_changes_between_members_as_percent_of_their_mean_size": 8.1}, "LC-ωPBE-D3(BJ) against ωB97M-V": {"on_each_member's_sign": {"agree": 1, "disagree": 0, "too_close_to_tell": 1}, "on_each_pair's_order": {"agree": 1, "disagree": 0}, "mean_difference": 0.0, "mean_absolute_difference_as_percent_of_the_mean_size": 16.2, "mean_absolute_difference_in_changes_between_members_as_percent_of_their_mean_size": 16.2}, "CCSD(T) against ωB97M-V": {"on_each_member's_sign": {"agree": 1, "disagree": 0, "too_close_to_tell": 1}, "on_each_pair's_order": {"agree": 1, "disagree": 0}, "mean_difference": 0.2, "mean_absolute_difference_as_percent_of_the_mean_size": 32.4, "mean_absolute_difference_in_changes_between_members_as_percent_of_their_mean_size": 32.4}}}, {"quantity": "the product's shortest bond from the centre to that ligand, in Å", "methods_and_checks": ["B3LYP-D4 in C-PCM water, with no outer waters. Each species' form was chosen by ωB97M-V, allowing for outer waters, and so needn't be its lowest without them, or in another method."], "members": [{"member": "n = 1", "note": "In [WO₃(C₂H₄NO₂)(OH)]²⁻.", "B3LYP-D4": 2.256}, {"member": "n = 2", "note": "In [WO₃(C₂H₄NO₂)₂]²⁻.", "B3LYP-D4": 2.186}]}]}